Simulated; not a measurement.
{"formula": "BaLaCdTaO6", "space_group": "Cm", "property": "band gap", "method": {"name": "HSE06, without phonons or spin–orbit coupling, but for the values that name the coupling", "program": "dft"}, "notes": ["HSE06's band edges were sought on its k-mesh, at points where the ground state's bands lie at or near their edges, and where its own levels pointed to a narrower gap. So a place that symmetry doesn't fix is usually taken from those bands, and is only rough.", "The change that spin–orbit coupling makes to the gap is from HSE06 made self-consistent with it.", "Coordinates of k are in the reciprocal axes of the conventional cell."], "structure": {"cell": {"a": 10.1, "b": 5.89, "c": 5.916, "beta": 124.93}, "sites": [["Ba", "2a", 0, 0, 0], ["La", "2a", 0.498, 0, 0.4728], ["Cd", "2a", 0.2508, 0, 0.7444], ["Ta", "2a", 0.7494, 0, 0.2474], ["O", "2a", 0.5193, 0, 0.899], ["O", "2a", 0.9775, 0, 0.545], ["O", "4b", 0.1904, 0.2793, 0.4349], ["O", "4b", 0.2966, 0.2463, 0.0833]], "relaxed_in": "r²SCAN", "starting_structure": "a calculated one from the Alexandria database"}, "values": {"band_gap_eV": 5.28, "gap_type": "indirect", "valence_top_at": "zone-boundary point k = (1, 0, −0.5)", "conduction_bottom_at": "near k = (0.76, 0, −0.71)", "least_direct_gap_eV": 5.32, "least_direct_gap_at": "near k = (0.61, 0, −0.46)", "band_gap_with_spin_orbit_eV": 5.2, "least_direct_gap_with_spin_orbit_eV": 5.27}, "ground_state": {"method": "r²SCAN", "program": "dft", "energy_above_hull_meV_per_atom": 32, "band_gap_eV": 4.2, "band_gap_with_spin_orbit_eV": 4.12, "magnetic_order": "none"}, "notes_on_the_results": {"on_the_method": {"known_error": "In our tests on 35 oxides of early transition metals to which it gave over 4 eV, HSE06's gap was always wider than the measured one, mostly an edge of absorption, by 1.0 eV on average."}}, "run_times": {"this_property": ["HSE06 single point with band energies, 2 runs (10 atoms): 11 s (3×3×3 k-mesh, bands at 3 k-points) and 26 s (48 k-points, bands at 6 k-points) on 16 vCPUs (Intel Xeon).", "HSE06+SOC single point with band energies (10 atoms, 3×3×3 k-mesh, bands at 3 k-points): 68 s on 16 vCPUs (Intel Xeon).", "Together these used 28 vCPU-minutes."]}}